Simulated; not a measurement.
{"formula": "C14H14N2O", "space_group": "P-1", "property": "relaxed structure and formation energy", "method": {"name": "r²SCAN+rVV10", "program": "dft", "known_error": "On molecular and organic crystals with hydrogen in our tests, none with a Hubbard U, it put 14 formation energies 0.1 eV per atom below their measured enthalpies, and made volumes 5% too small, on average. Its competing phases and elements may have used any of our builds. Put on one zero, their energies agreed within 0.13 meV per atom in nine of ten, but about one magnetic run in fifty ended in another state."}, "notes": ["The hull is built from a list of measured and predicted phases of these elements, in the same method. Most of those were relaxed by a learned potential and then loosely by DFT, which in a few left the potential's cell as it was.", "The formation energy leaves out zero-point energy, which matters with so much hydrogen.", "The cohesive energy is relative to free atoms, and not to free molecules.", "An organic compound can lie far above the hull and still keep, since its bonds change only over high barriers.", "The groups are judged by their atoms' distances, and leave out bonds to metals.", "A label such as C1 counts that element's sites, in the structure's order.", "The formation energy is relative to graphite, H₂ molecules, O₂ molecules and N₂ molecules.", "Our list of phases has no other structure of this formula, so none was compared.", "In a crystal of molecules, the gap in r²SCAN+rVV10 was typically 35 to 45% narrower than by G₀W₀ in our tests."], "structure": {"cell": {"a": 7.014, "b": 7.7, "c": 11.883, "alpha": 97.85, "beta": 102.45, "gamma": 115.84}, "sites": [["C", "2i", 0.1137, 0.3644, 0.4072], ["C", "2i", 0.1313, 0.7956, 0.6557], ["C", "2i", 0.1865, 0.8308, 0.7885], ["C", "2i", 0.1943, 0.9939, 0.8577], ["C", "2i", 0.2195, 0.6904, 0.8433], ["C", "2i", 0.2201, 0.525, 0.7763], ["C", "2i", 0.229, 0.0276, 0.982], ["C", "2i", 0.2513, 0.7115, 0.9666], ["C", "2i", 0.274, 0.8963, 0.1523], ["C", "2i", 0.2809, 0.3021, 0.3787], ["C", "2i", 0.2807, 0.5742, 0.0257], ["C", "2i", 0.2944, 0.1443, 0.4401], ["C", "2i", 0.3, 0.7631, 0.2095], ["C", "2i", 0.3046, 0.5982, 0.1449], ["H", "2i", 0.1408, 0.396, 0.5036], ["H", "2i", 0.1406, 0.5029, 0.3819], ["H", "2i", 0.1391, 0.0021, 0.4069], ["H", "2i", 0.1631, 0.9359, 0.6323], ["H", "2i", 0.1747, 0.1057, 0.8176], ["H", "2i", 0.2385, 0.7447, 0.6241], ["H", "2i", 0.2372, 0.248, 0.2818], ["H", "2i", 0.2702, 1.0278, 0.1938], ["H", "2i", 0.2814, 0.4469, 0.9748], ["H", "2i", 0.3161, 0.7864, 0.3037], ["H", "2i", 0.327, 0.4904, 0.1879], ["H", "2i", 0.3286, 0.1958, 0.5363], ["H", "2i", 0.4276, 0.1143, 0.4265], ["H", "2i", 0.4453, 0.434, 0.4058], ["O", "2i", 0.2421, 0.1708, 0.0497], ["N", "2i", 0.2181, 0.3876, 0.7205], ["N", "2i", 0.2515, 0.8733, 0.0331]], "relaxed_in": "r²SCAN+rVV10", "before_relaxation": {"source": "a measured one from the Crystallography Open Database", "space_group": "P-1", "cell": {"a": 7.14, "b": 7.741, "c": 12.141, "alpha": 97.47, "beta": 102.78, "gamma": 115.74}, "sites": [["C", "2i", 0.1076, 0.3568, 0.404], ["C", "2i", 0.1321, 0.8022, 0.6592], ["C", "2i", 0.1859, 0.834, 0.7899], ["C", "2i", 0.1944, 0.9951, 0.8581], ["C", "2i", 0.2185, 0.6927, 0.8433], ["C", "2i", 0.2202, 0.528, 0.776], ["C", "2i", 0.2291, 0.0265, 0.9804], ["C", "2i", 0.2489, 0.711, 0.9631], ["C", "2i", 0.2723, 0.8914, 0.147], ["C", "2i", 0.275, 0.2974, 0.3777], ["C", "2i", 0.279, 0.5725, 0.0212], ["C", "2i", 0.2887, 0.1381, 0.4371], ["C", "2i", 0.2972, 0.7581, 0.2016], ["C", "2i", 0.3016, 0.5933, 0.137], ["H", "2i", 0.1312, 0.3835, 0.4876], ["H", "2i", 0.1325, 0.4787, 0.3814], ["H", "2i", 0.1485, 0.0208, 0.4106], ["H", "2i", 0.1568, 0.9263, 0.6396], ["H", "2i", 0.1766, 0.0885, 0.8223], ["H", "2i", 0.2285, 0.7611, 0.6326], ["H", "2i", 0.2359, 0.2479, 0.2938], ["H", "2i", 0.2698, 0.999, 0.1894], ["H", "2i", 0.2832, 0.4657, 0.9791], ["H", "2i", 0.3115, 0.7738, 0.2807], ["H", "2i", 0.3198, 0.5009, 0.1737], ["H", "2i", 0.3307, 0.1872, 0.5203], ["H", "2i", 0.3955, 0.1067, 0.4177], ["H", "2i", 0.4179, 0.4142, 0.4036], ["O", "2i", 0.2425, 0.1677, 0.0472], ["N", "2i", 0.2197, 0.394, 0.7214], ["N", "2i", 0.2506, 0.8715, 0.0293]]}}, "values": {"formation_energy_eV_per_atom": -0.087, "energy_above_hull_meV_per_atom": 175, "cohesive_energy_eV_per_atom": 5.02, "band_gap_eV": 2.21, "gap_is_direct": false, "least_direct_gap_eV": 2.24, "density_g_per_cm3": 1.38, "volume_Å3_per_atom": 8.78, "magnetic_order": "none", "covalent_groups_of_non_metals_per_formula_unit": {"C14H14N2O": 1}, "dimensions_of_bonding": 0, "is_polar": false, "nearest_neighbours_Å": {"C–H": 1.08, "C–N": 1.16, "C–O": 1.23, "C–C": 1.36}, "neighbours": {"C1, C2 and C10": "2 H at 1.09 to 1.10 Å (105 to 108° apart) and 2 C at 1.50 to 1.54 Å (C–C–C 111 to 114°)", "C3 and C5": "3 C at 1.38 to 1.50 Å", "C4, C11, C13 and C14": "1 H at 1.08 Å and 2 C at 1.36 to 1.41 Å (C–C–C 119 to 123°)", "C6": "1 N at 1.16 Å and 1 C at 1.41 Å (N–C–C 179°)", "C7": "1 O at 1.23 Å, 1 C at 1.41 Å and 1 N at 1.46 Å", "C8": "1 N at 1.38 Å and 2 C at 1.41 Å", "C9": "1 H at 1.08 Å, 1 C at 1.36 Å and 1 N at 1.37 Å (C–C–N 121°)", "C12": "3 H at 1.09 Å and 1 C at 1.53 Å", "H1, H2, H3, H4, H5, H6, H7, H8, H9, H10, H11, H12, H13 and H14": "1 C at 1.08 to 1.10 Å", "O": "1 C at 1.23 Å", "N1": "1 C at 1.16 Å", "N2": "3 C (1 at 1.37, 1 at 1.38 and 1 at 1.46 Å)"}, "lowest_mixture_of_other_formulas": [{"formula": "C", "share_of_atoms": 0.403}, {"formula": "CH4", "space_group": "I-43m", "share_of_atoms": 0.242, "formation_energy_eV_per_atom": -0.258, "structure_is_from": "the Materials Project"}, {"formula": "NH3·H2O", "space_group": "Pbca", "share_of_atoms": 0.226, "formation_energy_eV_per_atom": -0.675}, {"formula": "NH3", "space_group": "P2_13", "share_of_atoms": 0.129, "formation_energy_eV_per_atom": -0.365, "structure_is_from": "the Materials Project"}], "energy_above_that_mixture_meV_per_atom": 175}, "measured": ["Measured at an unlisted temperature: a = 7.140 Å, b = 7.741 Å, c = 12.141 Å, α = 97.47°, β = 102.78° and γ = 115.74° (Dong et al., The Journal of organic chemistry, 2018; COD 4035369). The relaxed volume is 4.5% smaller. In the measured cell, the relaxed fractional coordinates put every atom but H within 0.10 Å of its measured place, and every H within 0.28 Å. A measured place of H is often rough, above all where it was found with X-rays, which hardly see H and put it too near the atom that it is bonded to."], "notes_on_the_results": {"notes": ["DFT reaches this structure both by itself and after a learned potential has taken the relaxation's first steps. No distortion of lower symmetry was looked for, except any that an order of spins or orbitals brings, so the crystal may be unstable against one.", "The strongest bonds, judged by their lengths, form separate C₁₄H₁₄ON₂ groups, and the shortest contact between those is H–H at 2.00 Å. Between atoms other than H it is C–O at 2.88 Å.", "No moments survive from a start with parallel spins.", "The band gap is indirect, from the zone-boundary point k = (0.5, 0, 0) to a point near k = (−0.42, 0.25, 0.22). The least direct gap lies at the zone-boundary point k = (0.5, 0, −0.5). Here k is in the reciprocal axes of the conventional cell."]}, "run_times": {"relaxation_and_ground_state": ["The learned potential PET-MAD, first guess at the structure, which DFT may not use (62 atoms): 45 s on 4 vCPUs (AMD EPYC).", "r²SCAN+rVV10 single point, 2 runs (62 atoms, 18 k-points, spin-polarised): 7 to 15 s each on 16 vCPUs (AMD EPYC).", "r²SCAN+rVV10 relaxation, 5 runs (62 atoms): from 6 s (18 k-points, 2 steps) to 27 s (90 k-points, 2 steps) on 16 vCPUs (AMD EPYC), summing to 74 s.", "r²SCAN+rVV10 single point with band energies, 3 runs (62 atoms, 18 k-points): from 8 s (bands at 31 k-points) to 21 s (bands at 88 k-points) on 16 vCPUs (AMD EPYC), summing to 37 s.", "Together these used 38 vCPU-minutes."]}}